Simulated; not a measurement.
{"formula": "CsBrO3", "space_group": "R3m", "property": "orbital make-up of the electronic states", "method": {"name": "r²SCAN, with Löwdin's projections of the states", "program": "our DFT code", "known_error": "In our tests on 61 crystals, our DFT code and VASP agreed within 0.05 eV on a centre and 1 point on a share nine times in ten, but another choice of orbitals often changes a share by 10 to 60% of itself, and typically moves a centre by 0.1 eV, or by 0.3 for an early metal's d and 0.7 for a metal's p."}, "notes": ["Our DFT code projects the states on free atoms' orbitals, made orthogonal by Löwdin's method, and our own script averages over energy, so counts and shares are approximate.", "A shell's centre is the mean energy of the middle 80% of its filled states, over all its element's atoms, and its marks are the means around their 10% and 90% points. Its count includes its share of the bonds, so a formally empty shell has one too.", "What a shell has below the lowest energy that is counted, as in the 2s bands of N, O and F, is left out, so its count can be short.", "Energies are from the valence-band top, and states are counted down to −12 eV, or −17 for Cs 5p. A shell may have gaps between its marks, so its centre is a mean and needn't be a level. Weight in a distant band can pull a mark far out, and the centre too.", "The shares of the highest filled and the lowest empty state are means over any states that are degenerate with them. Those within 0.3 eV can differ, since a flatter band nearby can outweigh that state.", "The rest of the states lies in shells that aren't named, such as most elements' outer s, or in no orbital, as between the atoms. Most metals' empty p shells aren't projected on, so their neighbours' counts and shares take in part of that weight.", "The empty d shell of Cs isn't projected on, so the other atoms' shares take in part of that weight.", "These states are calculated without spin–orbit coupling, which would split Br 4p and Cs 5p.", "The remaining notes are on the crystal's structure and ground state.", "The gap in r²SCAN is typically 20 to 30% too narrow, by our tests."], "values": {"filled_shells": {"Cs 5p": {"electrons_per_atom": 6.0, "centre_eV": -5.63, "lower_mark_eV": -6.2, "upper_mark_eV": -4.9}, "Br 4p": {"electrons_per_atom": 2.5, "centre_eV": -5.65, "lower_mark_eV": -7.6, "upper_mark_eV": -3.3}, "O 2p": {"electrons_per_atom": 4.8, "centre_eV": -1.84, "lower_mark_eV": -5.9, "upper_mark_eV": -0.3}}, "shares_within_0.3_eV_of_the_valence_band_top_percent": {"O 2p": 87, "Br 4p": 5, "the rest": 8}, "shares_within_0.3_eV_of_the_conduction_band_bottom_percent": {"Br 4p": 48, "O 2p": 36, "the rest": 16}, "shares_of_the_highest_filled_state_percent": {"O 2p": 76, "Br 4p": 11, "the rest": 13}, "shares_of_the_lowest_empty_state_percent": {"Br 4p": 49, "O 2p": 35, "the rest": 16}}, "structure": {"cell": {"a": 6.514, "c": 8.23}, "sites": [["Cs", "3a", 0, 0, 0], ["Br", "3a", 0, 0, 0.468], ["O", "9b", 0.1344, 0.8656, 0.3848]], "relaxed_in": "r²SCAN", "starting_structure": "a calculated one from the Materials Project"}, "ground_state": {"method": "r²SCAN", "program": "our DFT code", "energy_above_hull_meV_per_atom": 135, "magnetic_order": "none"}, "notes_on_the_results": {"notes": ["The highest energy at which Cs 5p holds most of the states is −5.38 eV, with no empty range between that and the next filled states."]}, "run_times": {"this_property": ["Our DFT code, r²SCAN single point with density of states (5 atoms, 6×6×6 k-mesh, 12×12×12 k-mesh for the density of states): 19 s on 4 vCPUs (AMD EPYC)."]}}